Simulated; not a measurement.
{"formula": "Sr2SnO4", "space_group": "Cmce", "property": "core-level binding energy in X-ray photoemission", "of": {"line": "O 1s"}, "method": {"name": "HSE06 without the valence electrons' spin–orbit coupling, with a core electron taken out of one atom in a supercell of 56 atoms, and the valence electrons relaxed (ΔSCF)", "program": "dft", "known_error": "In our tests without moments, this calculation in HSE06 missed 25 measured lines of B to Ti by 0.45 eV on average, mostly on the low side."}, "notes": ["The hole leaves the supercell charged. The DFT code adds 0.59 eV for its periodic images, with the electrons' permittivity of 3.6 to 3.7 that it gives in r²SCAN.", "Counted from the valence band's top, an energy tells as much of that top as of the atom's charge, and a spectrum that is counted from the Fermi level would lie higher.", "The sites of O are numbered as the structure lists them, and a value without a site is the mean over its atoms.", "The energies are the calculation's own, with no measured line to set their scale. In the supercell, the DFT code's search for a lower state of the electrons was off. Satellites, vibrations and surfaces are left out.", "The remaining notes are on the crystal's structure and ground state.", "The gap in r²SCAN is typically 20 to 30% too narrow, by our tests."], "structure": {"cell": {"a": 5.719, "b": 12.534, "c": 5.806}, "sites": [["Sr", "8f", 0, 0.1469, 0.4873], ["Sn", "4a", 0, 0, 0], ["O", "8e", 0.25, 0.4834, 0.25], ["O", "8f", 0, 0.1628, 0.0466]], "relaxed_in": "r²SCAN", "starting_structure": "a calculated one from the Materials Project"}, "values": {"binding_energy_from_the_valence_band_top_eV": 526.24, "binding_energy_from_the_valence_band_top_by_site_eV": {"O1": 526.59, "O2": 525.89}, "counted_from": "the valence band's top"}, "ground_state": {"method": "r²SCAN", "program": "dft", "energy_above_hull_meV_per_atom": 0, "magnetic_order": "none"}, "notes_on_the_results": {"notes": ["The same calculation in plain r²SCAN gives a mean of 527.70 eV. Part of that difference is the core's own, and alike in all of the element's crystals."]}, "run_times": {"this_property": ["HSE06 single point (14 atoms, 36 k-points): 17 s on 16 vCPUs (Intel Xeon).", "r²SCAN DFPT permittivity and Born charges with their ground state (14 atoms, 48 k-points, further k-points of its own for the field's response): 11 s on 16 vCPUs (AMD EPYC).", "pydefect, image-charge correction: 2 s on 4 vCPUs (AMD EPYC).", "HSE06 ΔSCF core-level binding energy from a ground state and a spin-polarised core-hole run, 2 runs (56 atoms, 9 k-points): 16 to 17 min each on 32 vCPUs (AMD EPYC).", "r²SCAN single point (14 atoms, 36 k-points): 5 s on 4 vCPUs (AMD EPYC).", "r²SCAN ΔSCF core-level binding energy from a ground state and a spin-polarised core-hole run, 2 runs (56 atoms, 9 k-points): 65 to 73 s each on 16 vCPUs (AMD EPYC).", "Together these used 18 vCPU-hours."]}}